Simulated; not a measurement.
{"formula": "C4H4O5N", "space_group": "P-1", "property": "band gap under pressure", "method": {"name": "r²SCAN+rVV10, from cells of slightly less and more volume with the shape and atoms relaxed, at 0 K", "program": "dft", "known_error": "In our tests of r²SCAN on nine mostly stiff crystals without moments, the gap's dE/d ln V was on average 1.0 eV from the measured one and its dE/dP 7 meV per GPa, though a soft crystal's error per GPa can be many times that."}, "notes": ["Its molecules, chains or layers are only weakly bound to one another, so the modulus, and any slope per GPa, is rough.", "The remaining notes are on the crystal's structure and ground state.", "In a crystal of molecules, the gap in r²SCAN+rVV10 was typically 35 to 45% narrower than by G₀W₀ in our tests."], "caution": "Some of these results are doubtful; see the notes after them.", "values": {"gap_slope_with_pressure_meV_per_GPa": 26.7, "gap_slope_with_log_volume_eV": -0.49, "least_direct_gap_slope_with_log_volume_eV": -0.74, "hydrostatic_bulk_modulus_GPa": 18.5}, "structure": {"cell": {"a": 5.326, "b": 6.25, "c": 8.6, "alpha": 97.36, "beta": 107.52, "gamma": 106.1}, "sites": [["C", "2i", 0.0212, 0.3128, 0.4186], ["C", "2i", 0.038, 0.0983, 0.3288], ["C", "2i", 0.1761, 0.5901, 0.6588], ["C", "2i", 0.3515, 0.6684, 0.843], ["H", "2i", 0.2745, 0.8978, 0.3407], ["H", "2i", 0.2818, 0.6728, 0.1575], ["H", "2i", 0.2821, 0.1698, 0.0029], ["H", "2i", 0.5041, 0.7032, 0.3348], ["O", "2i", 0.149, 0.012, 0.8042], ["O", "2i", 0.2543, 0.0486, 0.407], ["O", "2i", 0.246, 0.614, 0.9453], ["O", "2i", 0.3155, 0.7053, 0.2776], ["O", "2i", 0.3843, 0.2205, 0.1259], ["N", "2i", 0.1958, 0.4046, 0.5759]], "relaxed_in": "r²SCAN+rVV10", "starting_structure": "a measured one from the Crystallography Open Database"}, "ground_state": {"method": "r²SCAN+rVV10", "program": "dft", "energy_above_hull_meV_per_atom": 157, "band_gap_eV": 2.89, "magnetic_order": "none"}, "notes_on_the_results": {"notes": ["With 2% less and more volume (steps of 0.02 in ln V), and the shape and atoms relaxed, the pressure changes by +0.39 and −0.35 GPa, which is a bulk modulus of 18.5 GPa. Each 1% of volume changes a by 0.23%, b by 0.56% and c by 0.05%, and the angles too.", "The r²SCAN+rVV10 gap changes by +11 meV when squeezed and by −9 meV when stretched, so dE/d ln V is −0.49 eV and dE/dP is 26.7 meV per GPa.", "The least direct gap changes by +16 meV when squeezed and by −14 meV when stretched, so its dE/d ln V is −0.74 eV and its dE/dP is 39.8 meV per GPa.", "A slope of under 1 eV in the volume is within the method's error, so even its sign is unsure.", "The remaining notes are on the crystal's structure and ground state.", "Its volume ends 7% smaller than in the measured structure from which it began. The calculation leaves out thermal and zero-point expansion."]}, "run_times": {"this_property": ["r²SCAN+rVV10 relaxation in a fixed cell, 11 runs (28 atoms, 168 k-points): from 8 s (1 step) to 44 s (7 steps) on 16 vCPUs, summing to 5.2 min.", "r²SCAN+rVV10 single point with band energies, 3 runs (28 atoms): from 7 s to 10 s (both of those: 48 k-points, bands at 94 k-points) on 16 vCPUs, summing to 24 s.", "Together these used 89 vCPU-minutes."]}}